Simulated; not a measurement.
{"formula": "Li4ZnN3H3", "space_group": "Imm2", "property": "effective masses", "method": {"name": "r²SCAN without spin–orbit coupling or phonons, as the bare bands' conductivity masses, averaged over each edge's carriers at 300 K", "program": "The DFT code and BoltzTraP2 26.3.1", "known_error": "In our tests against HSE06 with spin–orbit coupling, r²SCAN's mean masses were 8% off for the electrons of 12 semiconductors and 13% off for the holes of nine, which were mostly too light."}, "notes": ["A carrier's mass is the harmonic mean over directions.", "The distance to the next band is the least at one k-point, among the states within 0.1 eV of the edge.", "The remaining notes are on the crystal's structure and ground state.", "The gap in r²SCAN is typically 20 to 30% too narrow, by our tests."], "structure": {"cell": {"a": 3.59, "b": 10.448, "c": 4.697}, "sites": [["Li", "4d", 0, 0.3183, 0], ["Li", "4d", 0, 0.333, 0.4986], ["Zn", "2a", 0, 0, 0.0342], ["N", "2b", 0, 0.5, 0.7332], ["N", "4d", 0, 0.165, 0.761], ["H", "2b", 0, 0.5, 0.9504], ["H", "4d", 0, 0.1052, 0.5879]], "relaxed_in": "r²SCAN", "starting_structure": "a calculated one, made by putting other elements into a structure from the Materials Project or the Crystallography Open Database and relaxing it with the learned potential PET-OMat"}, "values": {"electron_mass_mₑ": 0.39, "electron_masses_by_direction_mₑ": {"along a": 0.27, "along b": 0.48, "along c": 0.51}, "electron_density_of_states_mass_mₑ": 0.4, "effective_density_of_conduction_states_at_300_K_per_cm3": 6.3e+18, "conduction_bottom_at": "Γ", "distance_to_the_next_conduction_band_eV": 2.21, "hole_mass_mₑ": 0.79, "hole_masses_by_direction_mₑ": {"along a": 0.35, "along c": 1.3, "along b": 4.6}, "hole_density_of_states_mass_mₑ": 1.2, "effective_density_of_valence_states_at_300_K_per_cm3": 3.4e+19, "valence_top_at": "Γ", "distance_to_the_next_valence_band_eV": 0.24}, "ground_state": {"method": "r²SCAN", "program": "dft", "energy_above_hull_meV_per_atom": 1, "magnetic_order": "none"}, "run_times": {"this_property": ["r²SCAN single point with band energies, 4 runs (11 atoms, 120 k-points): from 11 s (bands at 80 k-points) to 15 s (bands at 192 k-points) on 4 vCPUs (Intel Xeon), summing to 52 s.", "r²SCAN single point with band energies, 2 runs (11 atoms, 120 k-points, bands at 320 k-points): 5 to 7 s each on 16 vCPUs (Intel Xeon).", "BoltzTraP2, band interpolation and Boltzmann transport (11 atoms, 3 bands, 488 irreducible k-points): 34 s on 4 vCPUs (AMD EPYC).", "Together these used 8.9 vCPU-minutes."]}}